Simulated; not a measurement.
{"formula": "BaMoFeP2", "space_group": "I-4m2", "property": "electric field gradients and quadrupole couplings", "method": {"name": "r²SCAN", "program": "dft", "known_error": "In our tests on 74 crystals, none a known magnet or with a U, 83 quadrupole couplings lay typically 10% from the measured ones, but small ones can be far off, and in four salts with nearly degenerate d orbitals Fe's Mössbauer splittings were mostly 1.6 to 3 times too large."}, "notes": ["The gradients are for atoms at rest. Vzz is the tensor's principal value of largest size. A coupling is the size of eQVzz/h, for the isotope's tabulated quadrupole moment Q (Stone, IAEA, INDC(NDS)-0833, 2021).", "The gradients are those of the magnetic state, whose order, uneven filling of the orbitals or slight distortion can give a site a gradient or an asymmetry that the structure's symmetry forbids. Where it makes a site's atoms differ, the largest is given. An NQR line leaves out the hyperfine field of that order, which would split it.", "The remaining notes are on the crystal's structure and ground state.", "r²SCAN puts the magnetic metals Cr, Fe and Co too low in energy beside many of their compounds, so one that has been made can seem unstable, most of all where that element is among its competing phases.", "r²SCAN can give a metal moments that are too large, or that the real one lacks, and can choose the wrong order."], "caution": "Some of these results are doubtful; see the notes after them.", "structure": {"cell": {"a": 3.888, "c": 13.28}, "sites": [["Ba", "2a", 0, 0, 0], ["Mo", "2c", 0, 0.5, 0.25], ["Fe", "2d", 0, 0.5, 0.75], ["P", "4e", 0, 0, 0.3537]], "relaxed_in": "r²SCAN", "starting_structure": "a calculated one from the Alexandria database"}, "values": {"sites": {"Ba": {"Vzz_1e21_V_per_m2": -11.2, "asymmetry": 0.0, "Vzz_axis": "along c", "isotope": "137Ba", "quadrupole_coupling_size_MHz": 64.0, "highest_NQR_line_MHz": 32.0}, "Mo": {"Vzz_1e21_V_per_m2": 0.64, "asymmetry": 0.0, "isotope": "95Mo", "quadrupole_coupling_size_MHz": 0.342, "highest_NQR_line_MHz": 0.103}, "Fe": {"Vzz_1e21_V_per_m2": 0.34, "asymmetry": 0.0}, "P": {"Vzz_1e21_V_per_m2": 2.62, "asymmetry": 0.17}}}, "ground_state": {"method": "r²SCAN", "program": "dft", "energy_above_hull_meV_per_atom": 7, "magnetic_order": "ferromagnetic", "kind_of_order_is_decided_in_this_method": false}, "notes_on_the_results": {"notes": ["At Mo, Fe and P, a coarser mesh of k-points may change the gradient by up to a quarter, or by 0.04 × 10²¹ V/m² where it is small.", "The remaining notes are on the crystal's structure and ground state.", "The magnetic order is undecided, since the lowest states are too close to rank with confidence."]}, "run_times": {"this_property": ["r²SCAN single point with electric field gradients (5 atoms, 3,969 k-points, spin-polarised): 76 s on 16 vCPUs (Intel Xeon).", "r²SCAN single point with electric field gradients (5 atoms, 1,944 k-points, spin-polarised): 2.7 min on 4 vCPUs (Intel Xeon).", "Together these used 31 vCPU-minutes."]}}